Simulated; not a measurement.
{"formula": "GeTe3", "space_group": "Pmm2", "property": "electric field gradients and quadrupole couplings", "method": {"name": "r²SCAN+rVV10", "program": "our DFT code", "known_error": "In our tests on 74 crystals, 83 quadrupole couplings of various elements lay typically 10% from the measured ones, and within 25% four times in five, though small ones can be far off."}, "notes": ["The gradients are for atoms at rest. Vzz is the tensor's principal value of largest size. A coupling is the size of eQVzz/h, for the isotope's tabulated quadrupole moment Q (Stone, IAEA, INDC(NDS)-0833, 2021). A site's number counts its element's sites in the structure's order.", "Spin–orbit coupling is left out, which can move the gradients at and beside Te. In our tests it moved some heavy elements' by next to nothing, and Bi's in Bi₂Se₃ by over half."], "caution": "Some of these results are doubtful; see the notes after them.", "values": {"sites": {"Ge": {"Vzz_1e21_V_per_m2": 2.47, "asymmetry": 0.74, "Vzz_axis": "along b (towards a neighbouring Te)", "isotope": "73Ge", "quadrupole_coupling_size_MHz": 11.7, "highest_NQR_line_MHz": 1.86}, "Te1": {"Vzz_1e21_V_per_m2": -21.6, "asymmetry": 0.61}, "Te2": {"Vzz_1e21_V_per_m2": 22.9, "asymmetry": 0.36}, "Te3": {"Vzz_1e21_V_per_m2": 7.84, "asymmetry": 0.91}}}, "structure": {"cell": {"a": 4.214, "b": 6.203, "c": 4.598}, "sites": [["Ge", "1a", 0, 0, 0], ["Te", "1b", 0, 0.5, 0.0399], ["Te", "1c", 0.5, 0, 0.5905], ["Te", "1d", 0.5, 0.5, 0.5475]], "relaxed_in": "r²SCAN+rVV10", "starting_structure": "a calculated one from the Alexandria database"}, "ground_state": {"method": "r²SCAN+rVV10", "program": "our DFT code", "energy_above_hull_meV_per_atom": 93, "magnetic_order": "none"}, "repeats": [{"of": "a calculation of field gradients", "report": ["Electric field gradients at Ge, by VASP in r²SCAN+rVV10, for the crystal at rest. Vzz is the tensor's principal value of largest size, in 10²¹ V/m², and η its asymmetry. C_Q is the size of eQVzz/h, for ⁷³Ge, which has spin 9/2 and Q = −196 mb. Every atom is held where it was in our DFT code's calculation of the field gradients.", "Ge: Vzz = +2.29 along b (towards a neighbouring Te) and η = 0.76, so ⁷³Ge has C_Q = 10.8 MHz and its highest NQR line at 1.72 MHz.", "Vzz at other sites: Te1 −20.8, Te2 +22.3, Te3 +7.62 (with η = 0.92, so of unsure sign).", "Spin–orbit coupling is left out, which can move the gradients at and beside Te.", "In our tests in r²SCAN, gradients of over 10²¹ V/m² differed between the two codes by 2.5% in the median, and by 14% or more at one site in ten.", "The number of sites follows from the structure, which the repeat holds, so it isn't checked."]}], "notes_on_the_results": {"notes": ["By Löwdin's projections, Ge's p orbital along the axis of Vzz holds 0.73 electrons, and the two across it 0.74 each on average. These counts move charge from anions to cations, so they compare only between sites with like neighbours, and to about 0.03 electron. In our tests an imbalance of under 0.2 electron followed the gradient poorly.", "At Te1, Te2 and Te3, a coarser mesh of k-points may change the gradient by up to a quarter, or by 0.04 × 10²¹ V/m² where it is small.", "Where the asymmetry is near 1, Vzz's sign and axis say little."]}, "run_times": {"this_property": ["Our DFT code, r²SCAN+rVV10 single point with electric field gradients, 2 runs (4 atoms): 22 s (3,276 k-points) and 39 s (8,398 k-points) on 16 vCPUs (AMD EPYC).", "Our DFT code, r²SCAN+rVV10 single point (4 atoms, 1,728 k-points): 24 s on 16 vCPUs (AMD EPYC).", "Together these used 23 vCPU-minutes."]}}